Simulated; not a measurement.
{"title": "H₂O breaking the Si–O back bond of (*O)₃SiF, on amorphous SiO₂ with 4.1 OH per nm², at site 1", "sort": "cleavage of a back bond", "process": "chemical etching, by neutral molecules or atoms in a vacuum, with no ions, light or solvent", "equation": "(*O)₃SiF + H₂O(g) → (*O)₂SiF(OH) + *OH", "notation": "A star marks an atom that is bound to the rest of the solid, a dot a dangling bond, and (g) one molecule or atom in the gas.", "surface": "amorphous SiO₂ with 4.1 OH per nm². On the reacting Si atom, F took the place of OH. The values are those of this slab's site 1 alone, and a glass's other sites can differ widely, even with the same formula.", "molecules": ["H₂O, water"], "series": [{"series": "A molecule breaks one of a surface atom's bonds (the proton's relay: none; the surface: amorphous SiO₂ with 4.1 OH per nm²; the site: 1; the bond: to *O (a back bond); the atom's end groups: F; the atom's bonds to the solid: 3)", "what_changes": "the etchant", "here": "H₂O"}, {"series": "A molecule breaks one of a surface atom's bonds (the etchant: H₂O; the surface: amorphous SiO₂ with 4.1 OH per nm²; the site: 1; the bond: to *O (a back bond); the atom's end groups: F; the atom's bonds to the solid: 3)", "what_changes": "the proton's relay", "here": "none"}, {"series": "A molecule breaks one of a surface atom's bonds (the etchant: H₂O; the proton's relay: none; the surface: amorphous SiO₂ with 4.1 OH per nm²; the site: 1; the bond: to *O (a back bond); the atom's bonds to the solid: 3)", "what_changes": "the atom's end groups", "here": "F"}, {"series": "A molecule breaks one of a surface atom's bonds (the etchant: H₂O; the proton's relay: none; the atom's end groups: F; the atom's bonds to the solid: 3; the kind of bond: one to the solid)", "what_changes": "the surface and its site, and where an atom has unlike bonds the one that breaks", "here": "amorphous SiO₂ with 4.1 OH per nm²; site 1; (*O)₃SiF; bond to *O (a back bond)"}, {"series": "A molecule breaks one of a surface atom's bonds (the etchant: H₂O; the proton's relay: none; the surface: amorphous SiO₂ with 4.1 OH per nm²; the site: 1; the atom's end groups at first: F; the kind of bond: one to the solid; the earlier steps' gas: HF)", "what_changes": "the number of earlier steps on that atom", "here": "0, (*O)₃SiF, bond to *O (a back bond)"}], "method": {"slab": "The slab was cut from a glass that the learned potential PET-MAD-S 1.6 quenched from the melt, and that r²SCAN+rVV10 relaxed to zero stress. Its lower part is held, and the cut bonds there are capped with H or OH. That potential chose which silanols to condense, and annealed the top, and r²SCAN+rVV10 then chose among several forms. For this record DFT relaxed all but the 34 held atoms of the slab's 100 (Si₂₉H₁₁O₅₉F), in a periodic cell of 12.05 by 12.04 Å at 91° (1.45 nm²) that is 25 Å high.", "dft": "Plane-wave PAW DFT, with a cutoff of 570 eV (around which the plane waves fade out), the Γ point alone, Gaussian smearing of 0.01 eV and a dipole correction. Each gas is one molecule in a box, at the same cutoff. Structures were converged on r²SCAN+rVV10's own forces, to 0.03 eV/Å unless a doubt says otherwise, by our optimiser, in which a learned potential only chooses the next point. Each energy is then a single point with a search for lower electronic states, magnetic ones included. The values in HSE06-D3(BJ), rev-vdW-DF2, RPBE and ωB97M-V are such single points on r²SCAN+rVV10's structures, and not those methods' own minima or saddles. RPBE has no dispersion term, so can put a state that dispersion binds, as it does a large adsorbed molecule, far too high.", "search": "Paths were searched with the potential PET-MAD (PET-MAD-S 1.6, learned from r²SCAN without spin), with D3(BJ) added. From 3 choices of reacting atoms it relaxed 179 poses with the bonds half made, tried to climb from 26 of them to saddles, and drove the bonds from 16 other starts, and found 39 paths, repeats included. 6 of the lowest paths were then tried in DFT. The record gives one that runs downhill from the gas if there is one, and otherwise the lowest, preferring those without side reactions. Each saddle has a negative curvature in DFT, and was followed down on both sides. A lower path, or another reaction altogether, may exist. Any barrier between the gas and the path's start wasn't searched for in DFT. Beside those counts, a second search from 40 new starts, with another learned potential, offered DFT two further paths. The lowest product was also sought by a second search, from new starts. DFT also relaxed another form of the surface before the step, which another step's search on this surface had reached.", "clusters": "A value “on a cluster” is the slab's in ωB97M-V, plus the named method's less ωB97M-V's on H7FO4Si2, which is cut from each structure around the reacting atoms, with H on its 5 cut bonds. A gas is its own cluster. Those runs are the DFT code's, all-electron and scalar-relativistic, with the functionals in x2c-TZVPPall with added diffuse functions, and with no counterpoise correction. CCSD(T) is on restricted Hartree–Fock orbitals, with a frozen core and frozen natural orbitals, in x2c-TZVPPall, and MP2 adds the step to x2c-QZVPPall with diffuse functions, without extrapolating. Whatever the cluster leaves out, such as most of a molecule's binding by dispersion, stays the hybrid's. As a test of the cut, the change from r²SCAN+rVV10 to ωB97M-V in the barrier differs by 0.03 eV between cluster and slab, or 2% of that value. The lowest product has a cluster of its own, around its reacting atoms and any other changed bonds, which is cut from the surface before the step too. No test of that cut is given. The lower form of the surface has a cluster of its own, around its reacting atoms and any other changed bonds, which is cut from the surface before the step too. No test of that cut is given.", "zero_point_terms": "They are harmonic, from the vibrations of 9 atoms at and around the reacting bonds, with all the others held.", "warnings": "The optimiser's points go through the program's interface for dynamics, which can warn of a trajectory's energy whenever the search jumps to an unrelated structure. A real change of electronic state at a given structure shows against its single point, and is then listed as a doubt."}, "known_errors": ["Where 17 saddles from the same search were set against experiments, mostly for small molecules on silicon and metals, r²SCAN+rVV10's energy from the gas was off by 0.38 eV on average (70% of their mean size), and too low in 16. Against seven measured activation energies of eliminations from silanes, halodisilanes and germanes in the gas, r²SCAN+rVV10 with zero-point terms was off by 0.18 eV on average (8%), and missed our mark on the changes between like reactions (0.28 eV off, or about 100% of their mean size). On those molecules ωB97M-V (7%) and CCSD(T) (5%) met our marks. The highest step of one atom's removal didn't predict the measured activation energies of eight whole etches of Si and SiO₂, and missed our mark. Three of those, all by halogens or their atoms, had a stage for which no path to a stable product was found, and the other five were off by 0.8 eV on average (about 80%).", "In a random 44 steps with a whole barrier, a harder search from another seed moved that by a mean 0.04 eV (3%), and lowered no highest saddle by over 0.05 eV, but in two it found only a barrier 0.3 or 0.5 eV (5 or 48%) higher. Of eight with a partial or stray path, it lowered one by 1.05 eV (75% of those barriers' mean). Of 11 with no barrier, it gave a saddle in one. ", "Energies are electronic ones, extrapolated to no smearing, with no zero-point, thermal or entropy terms and no spin–orbit coupling. They hold for this slab and coverage, and the slab's size wasn't varied for this case."], "doubts": ["This is one patch of 1.5 nm² of one glass, whose sites differ from each other and from other patches'. It has strained small rings, and hollows about 5 Å deep.", "Some of these results are doubtful; see the notes after them."], "reacting_bonds": {"mechanism_searched": "The reacting Si atom gains OH, and the O atom from which it parts gains H.", "site_and_mechanism": "directly", "bonds_to_form": ["Si74–O101", "O78–H102"], "bonds_to_break": ["O101–H102", "Si74–O78"]}, "outcome": "One saddle was found on the path.", "values": [{"quantity": "barrier", "definition": "The energy of the saddle less that of the adsorbed complex. The path itself starts 1.00 eV above the latter, and no barrier between those two was calculated.", "eV": {"r²SCAN+rVV10": 1.32, "CCSD(T) on a cluster": 1.48, "HSE06-D3(BJ)": 1.28, "rev-vdW-DF2": 1.2, "RPBE": 1.15, "ωB97M-V": 1.37}, "agreement": "The slab's 4 methods with dispersion span 0.17 eV, or 13% of r²SCAN+rVV10's value.", "zero_point_term_to_add_eV": {"r²SCAN+rVV10": -0.04}}, {"quantity": "saddle's energy from the gas", "definition": "The energy of the saddle less that of the reactants apart. It's negative where the saddle lies below the gas's level.", "eV": {"r²SCAN+rVV10": 0.62, "CCSD(T) on a cluster": 0.87, "HSE06-D3(BJ)": 0.63, "rev-vdW-DF2": 0.56, "RPBE": 0.87, "ωB97M-V": 0.74}, "agreement": "The slab's 4 methods with dispersion agree on the sign, and span 0.18 eV, or 29% of r²SCAN+rVV10's value. RPBE, without dispersion, has the same sign as r²SCAN+rVV10.", "zero_point_term_to_add_eV": {"r²SCAN+rVV10": 0.07}}, {"quantity": "reverse barrier", "definition": "The energy of the saddle less that of the path's end.", "eV": {"r²SCAN+rVV10": 1.99, "CCSD(T) on a cluster": 2.13, "HSE06-D3(BJ)": 2.09, "rev-vdW-DF2": 1.95, "RPBE": 2.16, "ωB97M-V": 2.05}, "agreement": "The slab's 4 methods with dispersion span 0.14 eV, or 7% of r²SCAN+rVV10's value.", "zero_point_term_to_add_eV": {"r²SCAN+rVV10": -0.04}}, {"quantity": "adsorption energy", "definition": "The energy of the adsorbed complex less that of the reactants apart. It's negative where the gas binds, before it reacts. Only places near the reacting sites were searched.", "eV": {"r²SCAN+rVV10": -0.7, "CCSD(T) on a cluster": -0.61, "HSE06-D3(BJ)": -0.65, "rev-vdW-DF2": -0.64, "RPBE": -0.28, "ωB97M-V": -0.63}, "agreement": "The slab's 4 methods with dispersion agree on the sign, and span 0.07 eV, or 10% of r²SCAN+rVV10's value. RPBE, without dispersion, has the same sign as r²SCAN+rVV10.", "zero_point_term_to_add_eV": {"r²SCAN+rVV10": 0.11}}, {"quantity": "reaction energy", "definition": "The energy of the path's end less that of the reactants apart. It's negative where the step releases energy. The product is the minimum in which this path ends, and may not be the lowest.", "eV": {"r²SCAN+rVV10": -1.38, "CCSD(T) on a cluster": -1.26, "HSE06-D3(BJ)": -1.46, "rev-vdW-DF2": -1.39, "RPBE": -1.29, "ωB97M-V": -1.3}, "agreement": "The slab's 4 methods with dispersion agree on the sign, and span 0.16 eV, or 12% of r²SCAN+rVV10's value. RPBE, without dispersion, has the same sign as r²SCAN+rVV10.", "zero_point_term_to_add_eV": {"r²SCAN+rVV10": 0.11}}, {"quantity": "reaction energy to the lowest product found", "definition": "The same equation's energy, to the lowest product of a separate search over sites and conformers, which a learned potential proposed and DFT relaxed. No path to that product was calculated. Its route or site: directly. In it Si74 is bonded to F100, O77, O63 and O101; O78 is bonded to H102 and Si71; O101 is bonded to H103 and Si74; H102 is bonded to O78.", "eV": {"r²SCAN+rVV10": -1.43, "CCSD(T) on a cluster": -1.32, "HSE06-D3(BJ)": -1.5, "rev-vdW-DF2": -1.45, "RPBE": -1.39, "ωB97M-V": -1.37}, "agreement": "The slab's 4 methods with dispersion agree on the sign, and span 0.13 eV, or 9% of r²SCAN+rVV10's value. RPBE, without dispersion, has the same sign as r²SCAN+rVV10."}, {"quantity": "reaction energy, from a lower form of the surface", "definition": "The reaction energy to the lowest product found, but counted from another form of the surface before the step, which lies 0.11 eV lower in r²SCAN+rVV10 (with the same bonds). This case's series take this value.", "eV": {"r²SCAN+rVV10": -1.32, "CCSD(T) on a cluster": -1.21, "HSE06-D3(BJ)": -1.32, "rev-vdW-DF2": -1.28, "RPBE": -1.1, "ωB97M-V": -1.25}, "agreement": "The slab's 4 methods with dispersion agree on the sign, and span 0.07 eV, or 5% of r²SCAN+rVV10's value. RPBE, without dispersion, has the same sign as r²SCAN+rVV10."}], "rate_constants": {"about": "log₁₀ of rates in s⁻¹ over one saddle at one site, by harmonic transition-state theory. Each takes its method's energies, and r²SCAN+rVV10's quantum vibrations of the atoms that the zero-point terms cover, with those under 50 cm⁻¹ raised to that. The spread is that of the methods with dispersion. It isn't the whole error, since tunnelling, other paths, anharmonic motion and the other atoms' entropy are left out. None is given where a barrier is too low for the theory, or from a molecule that the method binds by under 3kT. They haven't been checked against measurements, and aren't rates of growth or etching.", "tables": [{"of": "From the gas over the saddle. It's for a free site and an ideal gas at 1 Torr, and holds while adsorbed molecules mostly desorb again. None is given where they would mostly fill the site.", "rates": [{"celsius": 25, "log10_per_second": {"CCSD(T) on a cluster": -13.8, "HSE06-D3(BJ)": -9.8, "rev-vdW-DF2": -8.6, "RPBE": -13.8, "ωB97M-V": -11.7}, "spread_in_decades": 5.2}, {"celsius": 250, "log10_per_second": {"r²SCAN+rVV10": -4.9, "CCSD(T) on a cluster": -7.3, "HSE06-D3(BJ)": -5.1, "rev-vdW-DF2": -4.4, "RPBE": -7.3, "ωB97M-V": -6.1}, "spread_in_decades": 2.9}, {"celsius": 600, "log10_per_second": {"r²SCAN+rVV10": -2.3, "CCSD(T) on a cluster": -3.8, "HSE06-D3(BJ)": -2.4, "rev-vdW-DF2": -2.0, "RPBE": -3.8, "ωB97M-V": -3.1}, "spread_in_decades": 1.8}]}, {"of": "From the adsorbed complex over the saddle. The molecule can desorb instead, so this doesn't rank gases by how readily they react.", "rates": [{"celsius": 25, "log10_per_second": {"CCSD(T) on a cluster": -12.2, "HSE06-D3(BJ)": -8.8, "rev-vdW-DF2": -7.4, "RPBE": -6.6, "ωB97M-V": -10.4}, "spread_in_decades": 4.8}, {"celsius": 250, "log10_per_second": {"r²SCAN+rVV10": -0.3, "CCSD(T) on a cluster": -1.9, "HSE06-D3(BJ)": 0.1, "rev-vdW-DF2": 0.8, "RPBE": 1.3, "ωB97M-V": -0.8}, "spread_in_decades": 2.7}, {"celsius": 600, "log10_per_second": {"r²SCAN+rVV10": 4.5, "CCSD(T) on a cluster": 3.6, "HSE06-D3(BJ)": 4.7, "rev-vdW-DF2": 5.2, "RPBE": null, "ωB97M-V": 4.2}, "spread_in_decades": 1.6}]}, {"of": "Backwards from the path's end over the saddle.", "rates": [{"celsius": 25, "log10_per_second": {"r²SCAN+rVV10": -20.9, "CCSD(T) on a cluster": -23.2, "HSE06-D3(BJ)": -22.6, "rev-vdW-DF2": -20.3, "RPBE": -23.7, "ωB97M-V": -21.8}, "spread_in_decades": 2.9}, {"celsius": 250, "log10_per_second": {"r²SCAN+rVV10": -6.7, "CCSD(T) on a cluster": -8.0, "HSE06-D3(BJ)": -7.7, "rev-vdW-DF2": -6.4, "RPBE": -8.3, "ωB97M-V": -7.3}, "spread_in_decades": 1.6}, {"celsius": 600, "log10_per_second": {"r²SCAN+rVV10": 0.8, "CCSD(T) on a cluster": 0.0, "HSE06-D3(BJ)": 0.2, "rev-vdW-DF2": 1.0, "RPBE": -0.1, "ωB97M-V": 0.5}, "spread_in_decades": 1.0}]}]}, "notes": ["The search met a form of the surface 0.13 eV below the one that it began from, and energies count from the lower. A state that doesn't share that form may be too high by about as much."], "states": {"about": "All of these are r²SCAN+rVV10's, unless a key names another method. An atom's number is its place in the cell, and a bonded neighbour is any atom within about 1.3 times the sum of the covalent radii, which at a saddle can be a mere contact. Energies count from the surface before the step, with any arriving gas far away. An imaginary wavenumber is from DFT's curvature along a direction that the optimiser's model gave, so its size is a lower limit. Stiff vibrations are the harmonic ones above 1300 cm⁻¹, of the atoms around the reacting bonds alone. A slab's gap and edges are those of the whole thin slab at its k-points, surface states and underside included, so they aren't the material's own. Where a molecule has no bound empty level, its LUMO is a state of its box. The dipole is the whole cell's, and is positive where its positive end is on top.", "in_order": [{"state": "the surface before the step", "is": "a minimum", "lengths_Å": {"Si74–O78": 1.61}, "bonded_neighbours_Å": {"Si74": "F100 1.58, O77 1.60, O78 1.61, O63 1.64", "O78": "Si74 1.61, Si71 1.62"}, "bader_charges_e": {"Si74": 3.37, "O78": -1.69}, "gap_eV": {"r²SCAN+rVV10": 6.31, "HSE06-D3(BJ)": 7.44}, "band_edges_from_the_vacuum_eV": {"r²SCAN+rVV10": {"highest_filled": -8.48, "lowest_empty": -2.17}, "HSE06-D3(BJ)": {"highest_filled": -9.41, "lowest_empty": -1.98}}, "dipole_e_Å": -0.74, "angles_deg": {"Si74–O78–Si71": 160}}, {"state": "the arriving gas", "is": "a molecule of H₂O", "lengths_Å": {"O101–H102": 0.96}, "stiff_vibrations_per_cm": [1643, 3811, 3912], "bonded_neighbours_Å": {"O101": "H102 0.96, H103 0.96", "H102": "O101 0.96"}, "bader_charges_e": {"O101": -1.14, "H102": 0.57}, "homo_lumo_gap_eV": {"r²SCAN+rVV10": 7.22, "HSE06-D3(BJ)": 7.97}}, {"state": "the adsorbed complex", "is": "a minimum off the path, the lowest that was found with the gas whole, which may lie at another site", "energy_eV": -0.7, "lengths_Å": {"O101–H102": 0.96, "O101–H99": 1.79, "H103–O96": 1.79}, "stiff_vibrations_per_cm": [1631, 3517, 3845], "bonded_neighbours_Å": {"O96": "H97 0.97, Si72 1.64", "H99": "O98 0.97", "O101": "H102 0.96, H103 0.98", "H102": "O101 0.96", "H103": "O101 0.98"}, "bader_charges_e": {"O96": -1.46, "H99": 0.66, "O101": -1.2, "H102": 0.6, "H103": 0.63, "sum over the atoms from the gas": 0.03}, "gap_eV": {"r²SCAN+rVV10": 6.26, "HSE06-D3(BJ)": 7.39}, "dipole_e_Å": -0.62}, {"state": "the path's start", "is": "a minimum", "energy_eV": 0.3, "lengths_Å": {"Si74–O101": 1.82, "O78–H102": 2.36, "O101–H102": 0.98, "Si74–O78": 1.77}}, {"state": "the saddle", "is": "a saddle", "energy_eV": 0.62, "lengths_Å": {"Si74–O101": 1.74, "O78–H102": 1.85, "O101–H102": 0.98, "Si74–O78": 2.22}, "angles_deg": {"H102–O101–Si74": 106, "O78–Si74–O101": 75, "O101–H102–O78": 114, "Si74–O78–H102": 65}, "imaginary_wavenumber_per_cm": 187, "stiff_vibrations_per_cm": [1601, 2275, 3450], "bonded_neighbours_Å": {"Si74": "O77 1.60, O63 1.61, O101 1.74, O78 2.22, F100 1.60", "O78": "Si71 1.59, Si74 2.22", "O101": "H102 0.98, H103 1.05, Si74 1.74", "H102": "O101 0.98"}, "bader_charges_e": {"Si74": 3.35, "O78": -1.62, "O101": -1.39, "H102": 0.66, "sum over the atoms from the gas": -0.05}, "gap_eV": {"r²SCAN+rVV10": 5.63, "HSE06-D3(BJ)": 6.67}, "dipole_e_Å": -0.2}, {"state": "the path's end", "is": "a minimum", "energy_eV": -1.38, "lengths_Å": {"Si74–O101": 1.62, "O78–H102": 0.98, "O101–H102": 1.83, "Si74–O78": 3.64}, "stiff_vibrations_per_cm": [3343, 3484], "bonded_neighbours_Å": {"Si74": "F100 1.57, O77 1.60, O101 1.62, O63 1.62", "O78": "H102 0.98, Si71 1.63", "O101": "H103 0.98, Si74 1.62", "H102": "O78 0.98"}, "bader_charges_e": {"Si74": 3.36, "O78": -1.48, "O101": -1.49, "H102": 0.65, "sum over the atoms from the gas": -0.18}, "gap_eV": {"r²SCAN+rVV10": 6.39, "HSE06-D3(BJ)": 7.51}, "dipole_e_Å": -0.31}]}, "structures": {"about": "Positions in Å of the reacting groups and the atoms that hold them, with the vacuum along +z. The minima and saddles are r²SCAN+rVV10's. The slab is periodic in its plane, so two bonded atoms may be printed a cell apart.", "the path's start": "O63 7.13 2.74 13.46; Si71 10.12 0.65 14.38; Si74 7.26 1.97 14.91; O77 6.21 0.73 15.11; O78 8.53 0.78 14.57; F100 6.31 3.01 15.72; O101 8.53 2.75 15.97; H102 9.46 2.44 15.97; H103 8.42 3.75 15.93", "the saddle": "O63 7.03 2.83 13.40; Si71 10.15 0.66 14.45; Si74 6.84 2.19 14.87; O77 6.07 0.80 15.03; O78 8.59 0.82 14.72; F100 5.74 3.20 15.44; O101 7.97 2.76 16.05; H102 8.78 2.20 15.94; H103 8.13 3.79 15.94", "the path's end": "O63 6.71 3.04 13.26; Si71 10.69 0.36 14.55; Si74 6.56 2.44 14.76; O77 6.27 0.87 14.76; O78 9.38 0.26 15.51; F100 5.34 3.20 15.41; O101 7.91 2.63 15.63; H102 8.92 1.11 15.70; H103 8.18 3.58 15.68"}, "notes_on_the_results": {"doubts": ["The path's start lies 1.00 eV above the adsorbed complex. No path up to it was converged, so a higher saddle may lie there."]}, "run_times": ["r²SCAN+rVV10 relaxation, with the learned potential PET-MAD choosing the steps, 12 runs (100 to 103 atoms): 40 to 357 s each on 16 vCPUs (AMD EPYC, Intel Xeon).", "r²SCAN+rVV10 single point, with a search for lower electronic states, 15 runs (100 to 103 atoms): 43 to 94 s each on 16 vCPUs (AMD EPYC, Intel Xeon).", "search for the lowest product with the learned potential PET-MAD and D3(BJ) (103 atoms): 821 s on 16 vCPUs (AMD EPYC).", "search for the step's paths with the learned potential PET-MAD and D3(BJ) (103 atoms): 5,212 s on 16 vCPUs (AMD EPYC).", "starts for a second search with the learned potential PET-MAD and D3(BJ) (103 atoms): 453 s on 8 vCPUs (AMD EPYC).", "searches for saddles and their ends with a learned potential, and not DFT (103 atoms): 29 s on one shared H100.", "single points on a second search's paths with the learned potential PET-MAD and D3(BJ) (103 atoms): 232 s on 4 vCPUs (AMD EPYC).", "r²SCAN+rVV10 relaxation of a molecule in the DFT code, with the learned potential PET-MAD choosing the steps (3 atoms): 12 s on 8 vCPUs (AMD EPYC).", "r²SCAN+rVV10 single point of a molecule in the DFT code, with a search for lower electronic states (3 atoms): 12 s on 8 vCPUs (AMD EPYC).", "r²SCAN+rVV10 search for saddles and their ends in the DFT code, with the learned potential PET-MAD choosing the steps (103 atoms): 672 s on 16 vCPUs (AMD EPYC).", "first guesses at the step's saddles with the learned potential PET-MAD and D3(BJ) (103 atoms): 470 s on 16 vCPUs (AMD EPYC).", "relaxations with a learned potential, and not DFT (103 atoms): 105 s on one shared H100.", "checks of the proposed structures with the learned potential PET-MAD and D3(BJ) (103 atoms): 30 s on 8 vCPUs (AMD EPYC).", "rev-vdW-DF2 single point, with a search for lower electronic states, 3 runs (100 to 103 atoms): 41 to 49 s each on 16 vCPUs (AMD EPYC, Intel Xeon).", "RPBE single point, with a search for lower electronic states, 3 runs (100 to 103 atoms): 22 to 35 s each on 16 vCPUs (AMD EPYC, Intel Xeon).", "HSE06-D3(BJ) single point, with a search for lower electronic states, 2 runs (100 to 103 atoms): 12 to 17 s each on one H200.", "ωB97M-V single point, with a search for lower electronic states, 2 runs (100 to 103 atoms): 22 s each on one H200.", "rev-vdW-DF2 single point of a molecule in the DFT code, with a search for lower electronic states (3 atoms): 13 s on 8 vCPUs (AMD EPYC).", "RPBE single point of a molecule in the DFT code, with a search for lower electronic states (3 atoms): 6 s on 8 vCPUs (AMD EPYC).", "HSE06-D3(BJ) single point of a molecule in the DFT code, with a search for lower electronic states (3 atoms): 12 s on 8 vCPUs (AMD EPYC).", "ωB97M-V single point of a molecule in the DFT code, with a search for lower electronic states (3 atoms): 32 s on 8 vCPUs (AMD EPYC).", "rev-vdW-DF2 single points on 3 structures in the DFT code, with a search for lower electronic states (103 atoms): 106 s on 16 vCPUs (AMD EPYC).", "RPBE single points on 3 structures in the DFT code, with a search for lower electronic states (103 atoms): 173 s on 16 vCPUs (Intel Xeon).", "HSE06-D3(BJ) single points on 3 structures in the DFT code, with a search for lower electronic states (103 atoms): 32 s on one H200.", "ωB97M-V single points on 3 structures in the DFT code, with a search for lower electronic states (103 atoms): 71 s on one H200.", "r²SCAN+rVV10 force constants by finite differences in the DFT code, 4 runs (100 to 103 atoms): 339 to 740 s each on 16 vCPUs (AMD EPYC).", "r²SCAN+rVV10 force constants by finite differences in the DFT code (3 atoms): 34 s on 8 vCPUs (AMD EPYC).", "HSE06-D3(BJ) single point, with a search for lower electronic states (100 atoms): 18 s on one H100.", "ωB97M-V single point, with a search for lower electronic states (100 atoms): 29 s on one H100.", "single points of a molecule or a capped cluster in HSE06-D3(BJ), ωB97M-V, r²SCAN+rVV10, in a triple-zeta basis, in the DFT code, 7 runs (3 to 14 atoms): 4 to 18 s each on 8 vCPUs (AMD EPYC, AMD EPYC 9755, Intel Xeon).", "CCSD(T) of a molecule or a capped cluster in a triple-zeta basis, with MP2 in a quadruple-zeta one, in the DFT code, 6 runs (11 to 14 atoms): 25 to 52 s each on 16 vCPUs (AMD EPYC, AMD EPYC 9755, Intel Xeon).", "CCSD(T) of a molecule or a capped cluster in a triple-zeta basis, with MP2 in a quadruple-zeta one, in the DFT code (3 atoms): 4 s on 8 vCPUs (AMD EPYC)."]}